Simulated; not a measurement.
{"formula": "Ta3Cr8In", "space_group": "P3m1", "property": "Bader charges", "method": {"name": "r²SCAN, with Bader's analysis of the density", "program": "our DFT code", "known_error": "In our tests on over 100 crystals, our DFT code's and VASP's mean charges of an element differed by 0.01 e in the median, and by about 0.3 e at most, in perchlorates, where our DFT code's match a calculation with all the electrons."}, "notes": ["Sites are numbered by element in the order of the structure's list, and are given only where an element's atoms differ by 0.05 e or more.", "A Bader charge is not an oxidation state: in a salt it's usually smaller, and in an alloy it also counts how the atoms share the space.", "Our own script averages the atoms' charges, and gives any maximum of the density on a bond between two like atoms of a non-metal or metalloid to those atoms.", "Electrons between the atoms, as in an electride, count as an atom's unless the density has a maximum there.", "The values leave out spin–orbit coupling.", "The remaining notes are on the crystal's structure and ground state.", "r²SCAN puts the magnetic metals Cr, Fe and Co too low in energy beside many of their compounds, so one that has been made can seem unstable, most of all where that element is among its competing phases."], "structure": {"cell": {"a": 4.874, "c": 8.023}, "sites": [["Ta", "1a", 0, 0, 0], ["Ta", "1a", 0, 0, 0.3756], ["Ta", "1b", "1/3", "2/3", 0.4955], ["Cr", "1c", "2/3", "1/3", 0.4378], ["Cr", "1c", "2/3", "1/3", 0.9391], ["Cr", "3d", 0.4969, 0.5031, 0.1893], ["Cr", "3d", 0.8358, 0.1642, 0.6842], ["In", "1b", "1/3", "2/3", 0.8728]], "relaxed_in": "r²SCAN", "starting_structure": "a guess, made by putting other elements into a known structure and scaling its cell"}, "values": {"mean_charges_e": {"Ta": 0.7, "Cr": -0.26, "In": -0.05}, "charges_of_unlike_sites_e": {"Ta1": 0.65, "Ta2": 0.76, "Ta3": 0.69, "Cr1": -0.33, "Cr2": -0.26, "Cr3": -0.26, "Cr4": -0.23}, "mean_basin_volumes_Å3": {"Ta": 15.5, "Cr": 12.7, "In": 16.8}}, "ground_state": {"method": "r²SCAN", "program": "our DFT code", "energy_above_hull_meV_per_atom": 163, "magnetic_order": "none"}, "run_times": {"this_property": ["Our DFT code, r²SCAN single point with Bader charges (12 atoms, 600 k-points): 92 s on 4 vCPUs (AMD EPYC)."]}}